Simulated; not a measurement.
{"material": "amorphous Y₀.₉Be₀.₁O₁.₄₅ on GaN", "family": "amorphous insulators on GaN and silicon carbide", "design": {"channel": "GaN", "host": "Y", "guest": "Be", "share": 0.1, "nitrogen": 0}, "what": "one cell of amorphous Y₀.₉Be₀.₁O₁.₄₅", "formula": "Be4Y36O58", "method": "Quenched from the melt with the learned potential PET-MAD, which also gave the vibrations, and relaxed with its cell in r²SCAN (our DFT code). The gap with vibrations is from one snapshot, so its difference from the gap at rest is noisy. A gap is at Γ. It passes over one filled level for every 20 anions, and up to as many empty ones that are spread over fewer than ten atoms. The optical permittivity is from r²SCAN in VASP.", "check_against_measurements": {"summary": "Barriers for holes were compared with 18 photoemission values from three groups, mostly of simple oxides on GaN. A change of insulator within one group's values was 0.63 eV off, against 1.03 eV for predicting no change, but among the metal oxides alone it was hardly better than predicting no change. Barriers for electrons failed the same check (1.6 eV off, no better than no change), and oxynitrides, the interface's own dipole and the other properties are unchecked.", "properties": {"barrier for holes": {"bar": "missed, with an error in a change of 0.63 eV, where 0.5 was allowed and predicting no change gives 1.03", "least_change_taken_as_resolved": "0.65 eV"}}, "failed": {"barrier for electrons": "an error in a change of 1.63 eV, against a bar of 0.50 and 1.60 for predicting no change"}}, "known_limit": "Against 12 measured cases on GaN and SiC, ten of this method's conduction edges were within about 0.8 eV, as often high as low. MgO's was about 3 eV too low, and that of an oxide of Al and Ti 1.5 eV too high. So a change in the barrier for electrons between insulators was no better than predicting none.", "caveats": ["By our own rule, a cell is partly crystallised if its cations' strongest Bragg peak is over half a perfect crystal's. Glassy ones have 0.15 to 0.4 of it, and some lie between.", "The hybrid's gaps of these glasses can miss those of real films by about 2 eV either way. Silica's is 9.9 eV against a measured 8.9 (Afanas'ev and Stesmans, 2000), and MgO's barriers on GaN are 2.3 eV for holes and 0.1 for electrons, against a measured 1.2 and 2.8 (Supardan and colleagues, 2019)."], "quench_ps": 13.8, "partly_crystallised": false, "density_g_cm3": 5.076, "optical_permittivity_zz": 3.871, "gap_ev": {"r2scan": 4.289, "hse06": 5.309, "dielectric_dependent_pbe0": 6.122, "dielectric_dependent_pbe0_with_vibrations": 5.869}, "cations": {"Be": {"anions_around": 3.5, "median_bond_angstrom": 1.572}, "Y": {"anions_around": 6.778, "median_bond_angstrom": 2.305}}, "largest_force_left_ev_angstrom": 0.045, "structure_from_learned_potential": {"lattice_angstrom": [[11.15, 0.0, 0.0], [0.0, 11.15, 0.0], [0.0, 0.0, 11.15]], "sites_fractional": [["Be", 0.8449, 0.7907, 0.2704], ["Y", 0.8454, 0.2901, 0.3105], ["Be", 0.2394, 0.6739, 0.3445], ["Y", 0.1576, 0.9885, 0.018], ["Y", 0.1231, 0.2177, 0.4081], ["O", 0.6193, 0.6402, 0.4499], ["O", 0.6817, 0.5951, 0.7214], ["Y", 0.0802, 0.267, 0.0619], ["O", 0.1437, 0.9789, 0.8212], ["O", 0.8145, 0.4848, 0.2922], ["O", 0.9805, 0.0989, 0.9724], ["O", 0.8116, 0.8353, 0.6927], ["O", 0.2334, 0.1661, 0.9654], ["Y", 0.7128, 0.4616, 0.8616], ["O", 0.3425, 0.6484, 0.648], ["O", 0.8862, 0.5544, 0.5746], ["O", 0.7996, 0.352, 0.6963], ["O", 0.9299, 0.2507, 0.4767], ["Y", 0.2805, 0.4705, 0.5721], ["O", 0.6704, 0.0559, 0.9937], ["Y", 0.1752, 0.1965, 0.7682], ["O", 0.1965, 0.7924, 0.9968], ["Be", 0.6685, 0.1237, 0.8614], ["O", 0.0996, 0.4754, 0.4678], ["Y", 0.4102, 0.0643, 0.9102], ["O", 0.3907, 0.8713, 0.8489], ["Y", 0.913, 0.6702, 0.7404], ["Y", 0.9524, 0.591, 0.3913], ["O", 0.468, 0.2409, 0.0104], ["O", 0.5192, 0.3965, 0.2253], ["O", 0.5457, 0.1698, 0.562], ["O", 0.7818, 0.0784, 0.7783], ["O", 0.6743, 0.5042, 0.0619], ["Y", 0.6473, 0.2308, 0.0901], ["O", 0.0258, 0.9193, 0.1686], ["Y", 0.6912, 0.4887, 0.5605], ["Y", 0.4933, 0.6514, 0.7778], ["Y", 0.1287, 0.8733, 0.4877], ["O", 0.0804, 0.0279, 0.3903], ["O", 0.1013, 0.6219, 0.7834], ["Y", 0.7547, 0.1704, 0.58], ["O", 0.2981, 0.2893, 0.3429], ["O", 0.0767, 0.526, 0.0706], ["O", 0.1705, 0.2842, 0.5847], ["Y", 0.2023, 0.4552, 0.2611], ["Y", 0.1884, 0.4987, 0.8977], ["Y", 0.4585, 0.9986, 0.6221], ["Y", 0.498, 0.287, 0.4047], ["O", 0.3601, 0.6049, 0.9482], ["O", 0.7485, 0.8693, 0.2081], ["Y", 0.6171, 0.5551, 0.265], ["O", 0.0545, 0.3416, 0.8651], ["O", 0.8521, 0.5945, 0.9233], ["O", 0.5395, 0.6952, 0.1589], ["O", 0.838, 0.8586, 0.9419], ["O", 0.8832, 0.7757, 0.4021], ["Y", 0.9555, 0.9709, 0.7656], ["Y", 0.4035, 0.7858, 0.0322], ["Y", 0.637, 0.0039, 0.3134], ["O", 0.0394, 0.3358, 0.2532], ["O", 0.88, 0.6841, 0.1821], ["O", 0.5307, 0.9002, 0.44], ["O", 0.4766, 0.4134, 0.5674], ["O", 0.2917, 0.8926, 0.5922], ["Y", 0.4705, 0.2967, 0.7308], ["Y", 0.3453, 0.1846, 0.161], ["Y", 0.7204, 0.7223, 0.0493], ["Y", 0.22, 0.7994, 0.7667], ["O", 0.3269, 0.574, 0.3823], ["O", 0.5599, 0.8211, 0.6614], ["O", 0.3538, 0.1359, 0.7314], ["O", 0.8636, 0.3069, 0.0576], ["O", 0.1482, 0.1197, 0.1898], ["O", 0.7482, 0.0099, 0.4763], ["O", 0.5189, 0.1484, 0.2556], ["O", 0.584, 0.7558, 0.9229], ["O", 0.1198, 0.6438, 0.284], ["Y", 0.4218, 0.7437, 0.485], ["Y", 0.9905, 0.3727, 0.6145], ["Be", 0.0821, 0.0152, 0.2541], ["Y", 0.8819, 0.2344, 0.8578], ["O", 0.6943, 0.3218, 0.4406], ["O", 0.3572, 0.9831, 0.0839], ["O", 0.0451, 0.8226, 0.6572], ["O", 0.293, 0.388, 0.7628], ["O", 0.5229, 0.4566, 0.8449], ["O", 0.2695, 0.3773, 0.0936], ["Y", 0.7153, 0.8178, 0.5234], ["Y", 0.8462, 0.9997, 0.0818], ["O", 0.7715, 0.1325, 0.2195], ["Y", 0.8843, 0.4938, 0.0962], ["Y", 0.0643, 0.7221, 0.1136], ["Y", 0.4548, 0.4489, 0.0328], ["Y", 0.6709, 0.8962, 0.8165], ["O", 0.563, 0.0652, 0.787], ["O", 0.9871, 0.158, 0.7029], ["O", 0.2664, 0.8001, 0.3718], ["O", 0.6804, 0.2632, 0.8878]]}, "structure_after_r2scan": {"lattice_angstrom": [[11.481, 0.178, -0.173], [0.178, 11.178, -0.477], [-0.173, -0.477, 10.642]], "sites_fractional": [["Be", 0.8534, 0.7994, 0.2789], ["Y", 0.8449, 0.3116, 0.3079], ["Be", 0.2961, 0.6637, 0.2473], ["Y", 0.1268, 0.961, 0.9743], ["Y", 0.1189, 0.2395, 0.4153], ["O", 0.6222, 0.6351, 0.4651], ["O", 0.6721, 0.604, 0.7384], ["Y", 0.0703, 0.2575, 0.0687], ["O", 0.1187, 0.9529, 0.7597], ["O", 0.8218, 0.5092, 0.3247], ["O", 0.9769, 0.0905, 0.9804], ["O", 0.8366, 0.8431, 0.6892], ["O", 0.2127, 0.1288, 0.9497], ["Y", 0.6962, 0.476, 0.879], ["O", 0.3595, 0.6426, 0.6344], ["O", 0.9033, 0.5734, 0.6086], ["O", 0.8027, 0.3618, 0.7129], ["O", 0.9299, 0.2832, 0.4833], ["Y", 0.2741, 0.463, 0.6181], ["O", 0.7134, 0.0844, 0.9715], ["Y", 0.1491, 0.1539, 0.7535], ["O", 0.0897, 0.7566, 0.9168], ["Be", 0.649, 0.1456, 0.8448], ["O", 0.1265, 0.4723, 0.469], ["Y", 0.3876, 0.021, 0.8965], ["O", 0.3452, 0.8207, 0.8621], ["Y", 0.9232, 0.6998, 0.8039], ["Y", 0.9935, 0.6248, 0.4435], ["O", 0.4421, 0.2058, 0.9977], ["O", 0.5361, 0.3886, 0.1923], ["O", 0.5671, 0.1382, 0.5107], ["O", 0.7443, 0.1073, 0.7455], ["O", 0.7067, 0.5426, 0.0825], ["Y", 0.6149, 0.2215, 0.0969], ["O", 0.043, 0.9174, 0.1695], ["Y", 0.7302, 0.5027, 0.5675], ["Y", 0.4987, 0.694, 0.7832], ["Y", 0.189, 0.854, 0.4108], ["O", 0.087, 0.0251, 0.4092], ["O", 0.1244, 0.5566, 0.7376], ["Y", 0.7676, 0.1919, 0.5724], ["O", 0.2979, 0.2898, 0.3499], ["O", 0.0745, 0.5198, 0.0966], ["O", 0.1626, 0.2918, 0.6168], ["Y", 0.1999, 0.4624, 0.2746], ["Y", 0.1588, 0.4838, 0.917], ["Y", 0.4715, 0.9959, 0.5984], ["Y", 0.4926, 0.2911, 0.4132], ["O", 0.2916, 0.6258, 0.0931], ["O", 0.759, 0.8845, 0.2218], ["Y", 0.6265, 0.5481, 0.2666], ["O", 0.0479, 0.3238, 0.8625], ["O", 0.8754, 0.5631, 0.9163], ["O", 0.5578, 0.7122, 0.193], ["O", 0.8266, 0.8416, 0.953], ["O", 0.8783, 0.7852, 0.417], ["Y", 0.9577, 0.9517, 0.5889], ["Y", 0.4109, 0.7896, 0.0827], ["Y", 0.6415, 0.0222, 0.3361], ["O", 0.0318, 0.3439, 0.2593], ["O", 0.8984, 0.7019, 0.1792], ["O", 0.5539, 0.8865, 0.4317], ["O", 0.4438, 0.3647, 0.6036], ["O", 0.3239, 0.8684, 0.5517], ["Y", 0.4485, 0.2685, 0.7739], ["Y", 0.3276, 0.1693, 0.1577], ["Y", 0.7064, 0.7404, 0.0686], ["Y", 0.2092, 0.7686, 0.719], ["O", 0.3675, 0.5668, 0.3242], ["O", 0.5739, 0.8397, 0.6726], ["O", 0.3367, 0.1129, 0.715], ["O", 0.8601, 0.3115, 0.0635], ["O", 0.1389, 0.1284, 0.2087], ["O", 0.7848, 0.0057, 0.4891], ["O", 0.5093, 0.1422, 0.2456], ["O", 0.5713, 0.8285, 0.9521], ["O", 0.1485, 0.6704, 0.3047], ["Y", 0.4417, 0.7221, 0.451], ["Y", 0.9937, 0.3957, 0.6587], ["Be", 0.0849, 0.0226, 0.2612], ["Y", 0.8679, 0.2138, 0.8622], ["O", 0.6827, 0.3421, 0.4398], ["O", 0.3283, 0.97, 0.0825], ["O", 0.0826, 0.7796, 0.5533], ["O", 0.3211, 0.4068, 0.8431], ["O", 0.5127, 0.5568, 0.922], ["O", 0.2481, 0.354, 0.0956], ["Y", 0.7137, 0.8105, 0.5222], ["Y", 0.8494, 0.0047, 0.0949], ["O", 0.7608, 0.1427, 0.2318], ["Y", 0.8902, 0.5034, 0.1175], ["Y", 0.0752, 0.7176, 0.1175], ["Y", 0.4114, 0.4537, 0.0438], ["Y", 0.6964, 0.9219, 0.8227], ["O", 0.5422, 0.0681, 0.7961], ["O", 0.9613, 0.1405, 0.68], ["O", 0.3319, 0.7959, 0.2827], ["O", 0.6296, 0.2873, 0.8824]]}, "run_times": ["r²SCAN and HSE06 on the channel's crystal in our DFT code (4 atoms): 11 s on 16 vCPUs (Intel Xeon).", "melt, quench and vibrations of the glass with PET-MAD, 6 runs (98 atoms): 965 to 1,027 s each on 4 vCPUs (Intel Xeon).", "r²SCAN relaxation of the glass in our DFT code, 6 runs (98 atoms): 163 to 1,321 s each on 16 vCPUs (AMD EPYC, Intel Xeon).", "levels of the glass in our DFT code, once with HSE06 and twice with dielectric-dependent PBE0, 6 runs (98 atoms): 182 to 1,162 s each on 16 vCPUs (AMD EPYC, Intel Xeon).", "melt and quench of the insulator on the channel with PET-MAD, 10 runs (280 atoms): 864 to 1,283 s each on 16 vCPUs (AMD EPYC, Intel Xeon).", "r²SCAN relaxation of the stack in our DFT code, 10 runs (370 atoms): 314 to 1,028 s each on 16 vCPUs (AMD EPYC, Intel Xeon)."]}